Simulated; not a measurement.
{"material": "amorphous SiO₂/largely crystalline HfO₂ with an oxide layer of V, at 3.6×10¹⁴ cations/cm²", "family": "thinner and thicker dipole layers between amorphous silica and largely crystalline hafnia", "design": {"dopant": "V", "codopant": null, "share": 50, "cations": 4}, "added_cations_1e14_per_cm2": {"V": 3.63}, "method": "Learned potentials made this structure. NEP89 quenched the two films, and PET-MAD relaxed them, and then, with every mass set to 25 u, melted the middle of the stack at 5000 K, held it at 3200 K for 4.5 ps, cooled it to 1400 K in 9 ps and then to 100 K, and relaxed it. r²SCAN at 500 eV (PAW, Γ point, dipole correction) then relaxed it for up to 12 steps, towards 0.12 eV/Å. Atoms tagged 0 stayed where the potentials put them, and those tagged 2 moved as one body. The undoped stacks' and crystalline oxides' values were calculated beforehand in the DFT code, with the same PAW files. A threshold shift is the vacuum step of a blank, which is the same stack with a layer of HfO₂, less this stack's. The blank's layer has as many cations as this one. What HSE06 adds to the blank is taken from a blank with eight. No cell was tested for whether bonds still join the silica to the hafnia.", "check_against_measurements": "At this dose the method failed its check. With La, Al and Y, mean shifts from the blank were 0.165 V off, where predicting no shift gives 0.166, though the three came out in the measured order. From the stack with no layer, which wasn't the check's zero, they were 0.05 V off. The measured values were interpolated or scaled from other doses, and the other elements and quantities are unchecked at this one. No measured shift was compared for V.", "limits": "There is no silicon channel, gate metal or fixed charge, and the layer was put at the interface by hand. The potentials have no explicit long-range electrostatics. PET-MAD's energies favour large dipoles more than r²SCAN's do, so it probably exaggerates differences between layers. The slab's free faces can set its gap. The melt's height is fixed by an assumed volume for each oxide, which the added thickness mostly repeats.", "note": "This is one small glass. Its step scatters from glass to glass by 0.6 to 1.2 V, depending on the layer, so only the mean of many is a prediction. A state's shares are as the DFT code divides it among the atoms, and another division would give other shares.", "zero_of_the_shifts": "The blank only adds HfO₂ to HfO₂, which should shift nothing, yet its vacuum step lies 0.21 ± 0.05 V from that of the stack with no layer, for an unknown cause. So the zero of these shifts is unsure by about that much, and those from the blank were mostly more negative than the measured ones. This layer's mean shift is negative from the blank and positive from the stack with no layer, so the calculation doesn't show which way it moves a threshold.", "threshold_shift_of_all_cells_V": {"mean": -0.183, "standard_error": 0.064, "cells": 127, "mean_from_the_stack_with_no_layer": 0.032}, "r2SCAN": {"vacuum_step_hafnia_less_silica_eV": -1.294, "slab_gap_eV": 1.674, "highest_filled_state_shares": {"O": 0.94, "Si": 0.0, "Hf": 0.06, "V": 0.0}, "lowest_empty_state_shares": {"O": 0.25, "Si": 0.0, "Hf": 0.02, "V": 0.73}, "threshold_shift_V": -0.696, "largest_force_left_eV_per_angstrom": 0.059, "dopants": {"V": {"effective_coordination_number": 3.77, "oxygen_bond_angstrom": 1.71, "share_of_its_oxygens_on_Si": 0.08, "share_of_its_oxygens_on_Hf": 0.62}}, "Si_O_Si_bridges": 44, "oxygens_on_one_Si": 8, "O_O_bonds": 0}, "structure_from_the_learned_potentials": {"cell_angstrom": [10.5, 10.5, 29.0], "elements": "O O O Si O O O Si Si Si O O O O Si O O O O O O O O O O Si Si O O O Si Si O Si O O Si O O O Si Si Si O Si O O Si O O O O O O O O Si O Si O O Si Si O Si O Si Si O Si O O O Hf O O Hf O O Hf O O O Hf O O Hf Hf Hf O O Hf Hf O O O Hf Hf O O O O O O O Hf O Hf Hf Hf O O O O O O O Hf O O Hf O O Hf O Hf O O O Hf Hf O Hf O O O O O O O O Hf Hf O O O O V O O O V O O O V V O", "tags": "10011101101011011000001010011010111000100000101001110010001011000011011122122111111212222111221121222212211112121222111122112111111121211222212111111111111111", "positions_angstrom": [[7.932, 10.199, 12.278], [8.244, 7.063, 5.448], [1.873, 1.411, 7.267], [3.63, 5.638, 11.242], [0.502, 6.139, 13.496], [2.424, 6.348, 10.437], [1.326, 9.439, 7.536], [6.719, 6.187, 10.957], [9.78, 2.66, 9.87], [7.905, 9.722, 8.744], [6.897, 9.663, 15.028], [9.821, 8.393, 6.726], [7.112, 4.909, 11.883], [8.571, 2.943, 15.554], [4.308, 3.884, 6.657], [0.768, 0.306, 11.292], [5.838, 3.114, 10.38], [9.495, 9.501, 9.073], [7.973, 9.884, 5.533], [5.726, 4.216, 5.933], [7.394, 2.097, 5.8], [3.8, 10.243, 7.762], [8.129, 2.713, 18.63], [7.485, 3.846, 7.85], [7.358, 5.955, 9.492], [7.238, 3.66, 6.237], [0.405, 1.994, 7.017], [0.511, 2.827, 10.9], [5.096, 6.244, 10.839], [1.698, 5.361, 8.003], [4.356, 9.798, 13.139], [2.68, 9.256, 8.384], [3.514, 4.081, 10.738], [1.69, 9.514, 11.435], [9.796, 1.559, 12.918], [7.784, 0.582, 7.863], [1.443, 4.853, 6.473], [3.001, 4.612, 5.962], [8.742, 1.57, 10.497], [8.394, 4.509, 5.458], [8.338, 4.94, 8.708], [3.43, 1.327, 7.657], [1.965, 6.646, 8.942], [0.536, 7.417, 9.0], [6.931, 9.137, 11.533], [4.382, 4.26, 8.26], [9.217, 4.163, 9.785], [0.031, 8.687, 8.129], [7.431, 8.528, 7.705], [2.357, 9.396, 9.974], [2.924, 9.774, 12.435], [5.45, 9.128, 12.178], [0.649, 3.451, 6.38], [0.347, 5.81, 5.67], [6.911, 9.673, 10.0], [4.195, 2.248, 6.57], [9.213, 5.822, 5.985], [9.158, 5.789, 7.612], [6.356, 3.467, 11.91], [9.852, 1.128, 6.136], [4.11, 9.213, 14.636], [0.712, 1.716, 12.054], [8.248, 0.815, 6.309], [3.086, 7.684, 8.324], [8.273, 8.459, 6.29], [10.147, 2.132, 8.412], [0.311, 7.738, 13.574], [4.406, 3.332, 9.613], [3.798, 1.894, 9.129], [8.428, 1.236, 12.061], [0.709, 8.409, 12.138], [7.356, 7.569, 11.557], [9.231, 0.988, 21.276], [5.307, 9.825, 21.977], [9.38, 4.983, 17.279], [4.033, 2.682, 23.174], [5.506, 6.145, 21.664], [6.337, 1.062, 17.12], [9.518, 7.858, 20.917], [3.549, 3.52, 19.178], [9.263, 0.201, 15.813], [1.669, 4.25, 18.458], [6.547, 5.233, 16.436], [2.927, 7.708, 22.921], [4.073, 6.476, 15.63], [1.139, 4.358, 21.481], [5.4, 2.612, 21.634], [7.861, 0.945, 22.812], [0.469, 6.354, 21.464], [3.714, 1.771, 15.64], [5.255, 2.513, 19.505], [6.892, 1.284, 18.967], [2.687, 4.361, 22.784], [3.488, 9.663, 23.369], [9.064, 3.792, 20.968], [7.067, 7.003, 20.454], [0.068, 2.556, 21.741], [2.042, 3.256, 16.476], [6.106, 8.094, 22.466], [6.955, 5.933, 23.161], [3.893, 4.265, 21.138], [6.421, 4.331, 21.257], [1.579, 8.001, 14.637], [8.821, 9.466, 22.774], [1.232, 8.303, 22.011], [1.088, 6.127, 18.153], [0.077, 2.359, 17.337], [1.27, 0.641, 18.591], [9.767, 3.715, 19.04], [8.082, 7.567, 22.336], [2.895, 3.992, 14.755], [9.229, 2.615, 23.294], [0.756, 2.371, 15.015], [1.556, 2.691, 23.346], [1.657, 6.117, 23.225], [1.211, 0.699, 21.806], [10.401, 9.97, 19.274], [6.941, 8.288, 18.919], [1.425, 5.271, 16.245], [5.138, 3.567, 12.942], [10.318, 9.795, 21.213], [3.96, 7.735, 21.263], [4.092, 4.516, 17.523], [2.262, 5.899, 14.436], [6.244, 0.002, 23.552], [3.722, 2.479, 13.721], [2.55, 9.908, 19.451], [1.398, 10.497, 16.668], [5.2, 7.064, 18.118], [3.499, 8.3, 19.207], [2.552, 9.069, 16.086], [4.905, 0.777, 13.568], [7.993, 4.259, 22.659], [2.797, 2.078, 18.091], [6.524, 0.884, 21.247], [2.137, 6.721, 19.772], [4.206, 9.603, 17.14], [6.754, 2.698, 23.142], [9.385, 5.991, 22.672], [3.91, 0.886, 21.298], [4.112, 5.973, 23.183], [5.129, 0.287, 15.836], [2.786, 1.082, 22.945], [0.517, 2.282, 19.749], [2.252, 7.73, 17.499], [3.346, 5.873, 12.79], [9.449, 8.34, 14.292], [8.25, 4.685, 16.026], [2.09, 2.002, 12.784], [10.201, 5.717, 19.53], [8.07, 8.284, 16.947], [8.397, 9.158, 15.53], [5.361, 9.172, 19.753], [8.632, 5.567, 14.792], [7.309, 2.3, 12.501], [9.887, 1.857, 15.82], [4.996, 5.863, 16.868], [7.752, 9.992, 19.156]]}, "structure_after_r2SCAN": {"cell_angstrom": [10.5, 10.5, 29.0], "elements": "O O O Si O O O Si Si Si O O O O Si O O O O O O O O O O Si Si O O O Si Si O Si O O Si O O O Si Si Si O Si O O Si O O O O O O O O Si O Si O O Si Si O Si O Si Si O Si O O O Hf O O Hf O O Hf O O O Hf O O Hf Hf Hf O O Hf Hf O O O Hf Hf O O O O O O O Hf O Hf Hf Hf O O O O O O O Hf O O Hf O O Hf O Hf O O O Hf Hf O Hf O O O O O O O O Hf Hf O O O O V O O O V O O O V V O", "tags": "10011101101011011000001010011010111000100000101001110010001011000011011122122111111212222111221121222212211112121222111122112111111121211222212111111111111111", "positions_angstrom": [[8.081, 10.206, 12.281], [8.244, 7.063, 5.448], [1.873, 1.411, 7.267], [3.657, 5.649, 11.251], [0.662, 6.225, 13.661], [2.451, 6.348, 10.433], [1.326, 9.439, 7.536], [6.753, 6.196, 10.968], [9.83, 2.685, 9.869], [7.905, 9.722, 8.744], [7.092, 9.785, 15.11], [9.821, 8.393, 6.726], [7.154, 4.904, 11.87], [8.832, 3.051, 15.688], [4.308, 3.884, 6.657], [0.895, 0.359, 11.367], [5.858, 3.105, 10.377], [9.495, 9.501, 9.073], [7.973, 9.884, 5.533], [5.726, 4.216, 5.933], [7.394, 2.097, 5.8], [3.8, 10.243, 7.762], [8.371, 2.733, 18.756], [7.485, 3.846, 7.85], [7.365, 5.962, 9.492], [7.238, 3.66, 6.237], [0.405, 1.994, 7.017], [0.582, 2.856, 10.874], [5.126, 6.266, 10.869], [1.698, 5.361, 8.003], [4.494, 9.874, 13.22], [2.68, 9.256, 8.384], [3.546, 4.092, 10.743], [1.826, 9.573, 11.491], [9.874, 1.643, 12.928], [7.784, 0.582, 7.863], [1.443, 4.853, 6.473], [3.001, 4.612, 5.962], [8.816, 1.591, 10.514], [8.394, 4.509, 5.458], [8.338, 4.94, 8.708], [3.43, 1.327, 7.657], [1.965, 6.646, 8.942], [0.536, 7.417, 9.0], [7.043, 9.155, 11.569], [4.382, 4.26, 8.26], [9.239, 4.177, 9.779], [0.031, 8.687, 8.129], [7.431, 8.528, 7.705], [2.387, 9.409, 9.988], [3.104, 9.865, 12.433], [5.61, 9.192, 12.301], [0.649, 3.451, 6.38], [0.347, 5.81, 5.67], [6.954, 9.683, 10.034], [4.195, 2.248, 6.57], [9.213, 5.822, 5.985], [9.158, 5.789, 7.612], [6.397, 3.462, 11.9], [9.852, 1.128, 6.136], [4.248, 9.298, 14.719], [0.793, 1.793, 12.072], [8.248, 0.815, 6.309], [3.086, 7.684, 8.324], [8.273, 8.459, 6.29], [10.147, 2.132, 8.412], [0.503, 7.825, 13.716], [4.422, 3.329, 9.614], [3.798, 1.894, 9.129], [8.516, 1.267, 12.076], [0.895, 8.478, 12.271], [7.412, 7.571, 11.567], [9.47, 1.025, 21.436], [5.547, 9.862, 22.137], [9.621, 5.061, 17.444], [4.273, 2.719, 23.334], [5.746, 6.182, 21.824], [6.515, 1.127, 17.24], [9.751, 7.897, 21.077], [3.78, 3.567, 19.333], [9.445, 0.297, 15.988], [1.918, 4.302, 18.603], [6.764, 5.281, 16.581], [3.166, 7.745, 23.081], [4.292, 6.511, 15.733], [1.378, 4.395, 21.641], [5.64, 2.649, 21.794], [8.1, 0.982, 22.972], [0.708, 6.391, 21.624], [3.872, 1.86, 15.745], [5.491, 2.569, 19.659], [7.098, 1.335, 19.084], [2.926, 4.398, 22.944], [3.727, 9.7, 23.529], [9.301, 3.826, 21.121], [7.282, 7.051, 20.591], [0.308, 2.593, 21.901], [2.282, 3.308, 16.613], [6.345, 8.13, 22.626], [7.195, 5.97, 23.322], [4.132, 4.302, 21.298], [6.66, 4.368, 21.417], [1.782, 8.079, 14.766], [9.06, 9.503, 22.934], [1.472, 8.34, 22.171], [1.318, 6.164, 18.296], [0.329, 2.455, 17.47], [1.517, 0.686, 18.745], [9.993, 3.757, 19.204], [8.321, 7.604, 22.496], [3.086, 4.058, 14.859], [9.469, 2.652, 23.454], [0.984, 2.381, 15.139], [1.795, 2.728, 23.506], [1.896, 6.153, 23.385], [1.45, 0.736, 21.966], [10.662, 10.012, 19.439], [7.153, 8.342, 19.063], [1.649, 5.312, 16.375], [5.184, 3.582, 12.937], [10.557, 9.832, 21.373], [4.2, 7.772, 21.423], [4.329, 4.584, 17.678], [2.445, 5.953, 14.545], [6.484, 0.039, 23.712], [3.794, 2.53, 13.785], [2.808, 9.95, 19.587], [1.599, 10.542, 16.832], [5.415, 7.13, 18.221], [3.72, 8.325, 19.366], [2.758, 9.122, 16.237], [5.015, 0.861, 13.649], [8.232, 4.296, 22.819], [3.044, 2.129, 18.235], [6.763, 0.921, 21.408], [2.368, 6.76, 19.926], [4.433, 9.683, 17.219], [6.994, 2.734, 23.302], [9.625, 6.028, 22.832], [4.15, 0.923, 21.458], [4.351, 6.01, 23.343], [5.305, 0.389, 15.928], [3.025, 1.118, 23.105], [0.759, 2.329, 19.895], [2.499, 7.764, 17.64], [3.383, 5.877, 12.808], [9.649, 8.461, 14.429], [8.494, 4.781, 16.19], [2.144, 2.126, 12.837], [10.449, 5.753, 19.691], [8.24, 8.394, 17.046], [8.577, 9.274, 15.644], [5.578, 9.209, 19.894], [8.878, 5.714, 14.998], [7.351, 2.296, 12.494], [10.116, 1.936, 15.977], [5.214, 5.922, 16.989], [7.967, 10.043, 19.291]]}, "run_times": ["melt and quench of 2 cells with the learned potential PET-MAD, 64 runs (158 atoms): 4,164 to 5,514 s each on 4 vCPUs (AMD EPYC).", "r²SCAN relaxation, 128 runs (158 atoms): 107 to 878 s each on 16 vCPUs (AMD EPYC, Intel Xeon).", "HSE06 single point, 4 runs (158 atoms): 490 to 1,251 s each on 16 vCPUs (AMD EPYC, Intel Xeon)."]}